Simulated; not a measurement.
{"formula": "BaB12H12", "space_group": "P31c", "property": "surface energy and band edges", "of": {"face": "(1 0 -1 2)", "terminations": ["H (out of B3H3), with H at 0.94 Å, B at 1.17 Å, 2 H (out of B2H5) at 1.39 Å, half a plane of B at 1.74 Å, B2H2 (out of B3H3) at 2.00 Å, BaB2 (out of BaB3H) at 2.39 Å, H at 3.12 Å, 2 B (out of B2H) at 3.27 Å, H at 3.43 Å, B2H2 (out of B2H3) at 3.63 Å, H at 3.77 Å, BaB (out of BaBH) at 3.89 Å and B3H3 at 4.30 Å beneath it as cut", "H (out of BaBH), with H (out of B2H3) at 0.34 Å, H (out of B2H) at 0.67 Å, B at 1.08 Å, B at 1.27 Å, BH (out of BaB3H) at 1.52 Å, BH (out of B3H3) at 1.99 Å, half a plane of B at 2.26 Å, B2H3 (out of B2H5) at 2.60 Å, B at 2.89 Å, H at 3.10 Å, B at 3.19 Å, 2 H at 3.61 Å, B at 3.70 Å, B3H2 (out of B3H3) at 3.97 Å and BaBH at 4.35 Å beneath it as cut"]}, "method": {"name": "r²SCAN on a slab", "program": "dft"}, "notes": ["The cut isn't flat, but goes round some atoms.", "The cut breaks 9.5 Ba–H (2.72 to 2.96 Å) bonds per nm², for the two new faces together.", "The slab's two sides differ, so its energy and stress are their means, and any pair of numbers is in the order of the terminations.", "The slab is bare and stoichiometric. A learned potential (PET-OMat) chose its cut.", "The remaining notes are on the crystal's structure and ground state.", "The gap in r²SCAN is typically 20 to 30% too narrow, by our tests."], "caution": "Some of these results are doubtful; see the notes after them.", "values": {"mean_surface_energy_J_per_m2": null, "ionisation_energy_eV": null, "electron_affinity_eV": null}, "structure": {"cell": {"a": 7.292, "c": 11.776}, "sites": [["Ba", "2b", "1/3", "2/3", -0.0003], ["B", "6c", 0.0848, 0.4711, 0.3477], ["B", "6c", 0.1365, 0.7194, 0.4023], ["B", "6c", 0.1797, 0.5448, 0.4887], ["B", "6c", 0.2121, 0.6998, 0.2613], ["H", "6c", 0.0016, 0.7596, 0.9223], ["H", "6c", 0.0739, 0.4586, 0.5706], ["H", "6c", 0.0902, 0.4223, 0.8249], ["H", "6c", 0.1243, 0.7243, 0.1816]], "relaxed_in": "r²SCAN", "starting_structure": "a calculated one from the Materials Project", "slab": {"atoms": 250, "thickness_A": 21.5, "surface_cell": {"a": 7.29, "b": 17.27, "gamma": 90.0}}}, "ground_state": {"method": "r²SCAN", "program": "dft", "energy_above_hull_meV_per_atom": 0, "magnetic_order": "none"}, "notes_on_the_results": {"notes": ["As cut, the slab has an electric field inside, from a polar cut or from charge that passes between its sides, and it wasn't relaxed. Another termination of this face needn't have one. Such a field tilts a slab's levels, and makes its energy depend on its thickness. So its figures are unreliable, and none is given as a value."], "on_the_method": {"known_error": "None applies, since it gives no value."}}, "run_times": {"this_property": ["The learned potential PET-OMat, first guess at the structure, which DFT may not use (50 atoms): 12 s on 4 vCPUs (AMD EPYC).", "The learned potential PET-OMat, screening and relaxations of candidate slabs, 7 runs: from 10 s (at most 128 atoms) to 7.2 min (at most 200 atoms, 9 faces) on 16 vCPUs (AMD EPYC), summing to 25 min.", "r²SCAN relaxation in a fixed cell, 4 runs (cell with vacuum): from 32 s (100 atoms, 6 k-points, 5 steps) to 2.0 min (250 atoms, 4 k-points, 5 steps) on 16 vCPUs (AMD EPYC), summing to 4.4 min.", "r²SCAN single point, 13 runs: from 18 s (100 atoms, 4 k-points, cell with vacuum) to 11 min (250 atoms, 32 k-points, cell with vacuum) on 16 vCPUs (AMD EPYC), summing to 21 min.", "r²SCAN single point, 4 runs (50 atoms): from 19 s (3×3×3 k-mesh) to 39 s (36 k-points) on 4 vCPUs (AMD EPYC), summing to 2.2 min.", "r²SCAN single point with band energies, 2 runs (cell with vacuum): 88 s (150 atoms, 6 k-points, bands at 17 k-points) and 3.3 min (250 atoms, 4 k-points, bands at 12 k-points) on 16 vCPUs (AMD EPYC).", "r²SCAN single point with band energies, 2 runs (50 atoms, bands at 1 k-point): 16 s (12 k-points) and 19 s (18 k-points) on 4 vCPUs (AMD EPYC).", "HSE06 single point with band energies (50 atoms, 12 k-points, bands at 3 k-points): 38 s on 16 vCPUs (AMD EPYC).", "HSE06 single point, 2 runs (cell with vacuum): 83 s (100 atoms, 4 k-points) and 2.3 min (150 atoms, 2 k-points) on 16 vCPUs (AMD EPYC).", "Together these used 16 vCPU-hours.", "These runs were for 4 cuts of its faces together."]}}